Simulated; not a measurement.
{"series": "O in place of N, in a stack of orthorhombic Hf₀.₅Zr₀.₅O₂ between TiN(111) electrodes, by its depth", "what_changes": "its depth", "about": "These values are gathered from the members' own records, and the series may have further members that aren't given here. A pair of members is compared in the methods that have both. The methods disagree on it if two put it in opposite orders, each by more than any stated margin, and it's otherwise too close to tell if one is within that margin. Signs are counted likewise. A percentage is null where the mean size is within the margin. Agreement between methods doesn't show that they're right.", "quantities": [{"quantity": "the formation energy at the electrode's Fermi level, with atoms from their elements, in eV", "methods_and_checks": ["Plane-wave PAW DFT, with waves that fade out about a cutoff of 510 eV and end at 561, a shifted 2×2×1 k-mesh and 0.2 eV of Gaussian smearing, extrapolated to none. The meta-GGA r²SCAN relaxed all the atoms, and so did the screened hybrid HSE06 for a defect that was put over 3.5 Å into the oxide. The other values, with the meta-GGA LAK's and the GGA PBEsol's, are single points on r²SCAN's structures. Each functional's last run had a search for lower electronic states, and a free spin unless a note says otherwise. A hybrid gives the oxide the widest gap of these, and is the least suited to the metal. Against 10 measured barriers for electrons, in stacks with stoichiometric interfaces, HSE06 was 1.34 eV off on average (42% of their size), mostly too low. That failed our check, as it did no better between like cases than predicting no change. Against 8 measured barriers for electrons, in stacks with oxidised interfaces, HSE06 was 0.80 eV off on average (25% of their size), mostly too low. That failed our check, as it did no better between like cases than predicting no change. A defect's shift of the barrier had the measured sign in 9 of 9 cases in HSE06, as a median over sites, though 7 of those medians were under 0.1 eV. No formation energy or size of a shift was checked. The cell is neutral, so any charge on the defect comes from the electrodes, whose Fermi level sets it. Every value is for this cell's 6.3 × 10¹³ defects per cm², with no correction to a lone defect. Inside the oxide that density favours smaller charges, lowers a positive defect's levels and raises a negative one's. No value has vibrations or temperature."], "members": [{"member": "3.5 Å inside the electrode from interface 1, where N65 had six Ti", "note": "In HSE06, LAK, r²SCAN and PBEsol the oxide's inner atoms hold a little charge at the Fermi level, in the tails of the electrode's states or in states of their own. With a free spin HSE06 makes a false magnet of this electrode (0.10 μB on its average atom), so its values here have no spin.", "HSE06": -1.6, "LAK": -1.82, "r²SCAN": -1.79, "PBEsol": -1.66}, {"member": "1.2 Å inside the electrode from interface 1, where N116 had six Ti", "note": "In HSE06, LAK, r²SCAN and PBEsol the oxide's inner atoms hold a little charge at the Fermi level, in the tails of the electrode's states or in states of their own. With a free spin HSE06 makes a false magnet of this electrode (0.10 μB on its average atom), so its values here have no spin. In LAK the spins of far atoms differ from the clean stack's, which adds noise to that energy.", "HSE06": -1.13, "LAK": -1.4, "r²SCAN": -1.33, "PBEsol": -1.17}], "agreement": {"margin": 0.05, "all methods": {"on_each_member's_sign": {"agree": 2, "disagree": 0}, "on_each_pair's_order": {"agree": 1, "disagree": 0}}, "LAK against HSE06": {"on_each_member's_sign": {"agree": 2, "disagree": 0}, "on_each_pair's_order": {"agree": 1, "disagree": 0}, "mean_difference": -0.245, "mean_absolute_difference_as_percent_of_the_mean_size": 17.9, "mean_absolute_difference_in_changes_between_members_as_percent_of_their_mean_size": 10.6}, "r²SCAN against HSE06": {"on_each_member's_sign": {"agree": 2, "disagree": 0}, "on_each_pair's_order": {"agree": 1, "disagree": 0}, "mean_difference": -0.195, "mean_absolute_difference_as_percent_of_the_mean_size": 14.3, "mean_absolute_difference_in_changes_between_members_as_percent_of_their_mean_size": 2.1}, "PBEsol against HSE06": {"on_each_member's_sign": {"agree": 2, "disagree": 0}, "on_each_pair's_order": {"agree": 1, "disagree": 0}, "mean_difference": -0.05, "mean_absolute_difference_as_percent_of_the_mean_size": 3.7, "mean_absolute_difference_in_changes_between_members_as_percent_of_their_mean_size": 4.3}}}, {"quantity": "the shift of the electron barrier at the nearer interface, in eV", "methods_and_checks": ["Plane-wave PAW DFT, with waves that fade out about a cutoff of 510 eV and end at 561, a shifted 2×2×1 k-mesh and 0.2 eV of Gaussian smearing, extrapolated to none. The meta-GGA r²SCAN relaxed all the atoms, and so did the screened hybrid HSE06 for a defect that was put over 3.5 Å into the oxide. The other values, with the meta-GGA LAK's and the GGA PBEsol's, are single points on r²SCAN's structures. Each functional's last run had a search for lower electronic states, and a free spin unless a note says otherwise. A hybrid gives the oxide the widest gap of these, and is the least suited to the metal. Against 10 measured barriers for electrons, in stacks with stoichiometric interfaces, HSE06 was 1.34 eV off on average (42% of their size), mostly too low. That failed our check, as it did no better between like cases than predicting no change. Against 8 measured barriers for electrons, in stacks with oxidised interfaces, HSE06 was 0.80 eV off on average (25% of their size), mostly too low. That failed our check, as it did no better between like cases than predicting no change. A defect's shift of the barrier had the measured sign in 9 of 9 cases in HSE06, as a median over sites, though 7 of those medians were under 0.1 eV. No formation energy or size of a shift was checked. The cell is neutral, so any charge on the defect comes from the electrodes, whose Fermi level sets it. Every value is for this cell's 6.3 × 10¹³ defects per cm², with no correction to a lone defect. Inside the oxide that density favours smaller charges, lowers a positive defect's levels and raises a negative one's. No value has vibrations or temperature."], "members": [{"member": "3.5 Å inside the electrode from interface 1, where N65 had six Ti", "note": "In HSE06, LAK, r²SCAN and PBEsol the oxide's inner atoms hold a little charge at the Fermi level, in the tails of the electrode's states or in states of their own. With a free spin HSE06 makes a false magnet of this electrode (0.10 μB on its average atom), so its values here have no spin.", "HSE06": 0.0, "LAK": 0.0, "r²SCAN": 0.0, "PBEsol": 0.0}, {"member": "1.2 Å inside the electrode from interface 1, where N116 had six Ti", "note": "In HSE06, LAK, r²SCAN and PBEsol the oxide's inner atoms hold a little charge at the Fermi level, in the tails of the electrode's states or in states of their own. With a free spin HSE06 makes a false magnet of this electrode (0.10 μB on its average atom), so its values here have no spin. In LAK the spins of far atoms differ from the clean stack's, which adds noise to that energy.", "HSE06": 0.01, "LAK": 0.01, "r²SCAN": 0.01, "PBEsol": 0.01}], "agreement": {"margin": 0.02, "all methods": {"on_each_member's_sign": {"agree": 0, "disagree": 0, "too_close_to_tell": 2}, "on_each_pair's_order": {"agree": 0, "disagree": 0, "too_close_to_tell": 1}}, "LAK against HSE06": {"on_each_member's_sign": {"agree": 0, "disagree": 0, "too_close_to_tell": 2}, "on_each_pair's_order": {"agree": 0, "disagree": 0, "too_close_to_tell": 1}, "mean_difference": 0.0, "mean_absolute_difference_as_percent_of_the_mean_size": null, "mean_absolute_difference_in_changes_between_members_as_percent_of_their_mean_size": null}, "r²SCAN against HSE06": {"on_each_member's_sign": {"agree": 0, "disagree": 0, "too_close_to_tell": 2}, "on_each_pair's_order": {"agree": 0, "disagree": 0, "too_close_to_tell": 1}, "mean_difference": 0.0, "mean_absolute_difference_as_percent_of_the_mean_size": null, "mean_absolute_difference_in_changes_between_members_as_percent_of_their_mean_size": null}, "PBEsol against HSE06": {"on_each_member's_sign": {"agree": 0, "disagree": 0, "too_close_to_tell": 2}, "on_each_pair's_order": {"agree": 0, "disagree": 0, "too_close_to_tell": 1}, "mean_difference": 0.0, "mean_absolute_difference_as_percent_of_the_mean_size": null, "mean_absolute_difference_in_changes_between_members_as_percent_of_their_mean_size": null}}}]}